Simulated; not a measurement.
{"formula": "Ni3Pd12Zn", "space_group": "P4/mmm", "property": "electric field gradients and quadrupole couplings", "method": {"name": "r²SCAN", "program": "our DFT code", "known_error": "In our tests on 74 crystals, none a known magnet or with a U, 83 quadrupole couplings lay typically 10% from the measured ones, but small ones can be far off, and in four salts with nearly degenerate d orbitals Fe's Mössbauer splittings were mostly 1.6 to 3 times too large."}, "notes": ["The gradients are for atoms at rest. Vzz is the tensor's principal value of largest size. A coupling is the size of eQVzz/h, for the isotope's tabulated quadrupole moment Q (Stone, IAEA, INDC(NDS)-0833, 2021). A site's number counts its element's sites in the structure's order.", "The gradients are those of the magnetic state, whose order, uneven filling of the orbitals or slight distortion can give a site a gradient or an asymmetry that the structure's symmetry forbids. Where it makes a site's atoms differ, the largest is given. An NQR line leaves out the hyperfine field of that order, which would split it.", "The remaining notes are on the crystal's structure and ground state.", "r²SCAN can give a metal moments that are too large, or that the real one lacks, and can choose the wrong order."], "caution": "Some of these results are doubtful; see the notes after them.", "structure": {"cell": {"a": 3.836, "c": 15.38}, "sites": [["Ni", "1a", 0, 0, 0], ["Ni", "2g", 0, 0, 0.2474], ["Pd", "1c", 0.5, 0.5, 0], ["Pd", "1d", 0.5, 0.5, 0.5], ["Pd", "2h", 0.5, 0.5, 0.2481], ["Pd", "4i", 0, 0.5, 0.1244], ["Pd", "4i", 0, 0.5, 0.3721], ["Zn", "1b", 0, 0, 0.5]], "relaxed_in": "r²SCAN", "starting_structure": "a calculated one from the Alexandria database"}, "values": {"sites": {"Ni1": {"Vzz_1e21_V_per_m2": -4.06, "asymmetry": 0.0, "isotope": "61Ni", "quadrupole_coupling_size_MHz": 15.9, "highest_NQR_line_MHz": 7.95}, "Ni2": {"Vzz_1e21_V_per_m2": 4.73, "asymmetry": 0.0, "isotope": "61Ni", "quadrupole_coupling_size_MHz": 18.5, "highest_NQR_line_MHz": 9.26}, "Pd1": {"Vzz_1e21_V_per_m2": -1.24, "asymmetry": 0.0, "isotope": "105Pd", "quadrupole_coupling_size_MHz": 19.8, "highest_NQR_line_MHz": 5.94}, "Pd2": {"Vzz_1e21_V_per_m2": -2.44, "asymmetry": 0.0, "isotope": "105Pd", "quadrupole_coupling_size_MHz": 38.9, "highest_NQR_line_MHz": 11.7}, "Pd3": {"Vzz_1e21_V_per_m2": -0.51, "asymmetry": 0.0, "isotope": "105Pd", "quadrupole_coupling_size_MHz": 8.13, "highest_NQR_line_MHz": 2.44}, "Pd4": {"Vzz_1e21_V_per_m2": -1.07, "asymmetry": 0.38, "isotope": "105Pd", "quadrupole_coupling_size_MHz": 17.0, "highest_NQR_line_MHz": 4.97}, "Pd5": {"Vzz_1e21_V_per_m2": -1.55, "asymmetry": 0.75, "isotope": "105Pd", "quadrupole_coupling_size_MHz": 24.7, "highest_NQR_line_MHz": 6.82}, "Zn": {"Vzz_1e21_V_per_m2": 0.08, "asymmetry": 0.0, "Vzz_axis": "along c", "isotope": "67Zn", "quadrupole_coupling_size_MHz": 0.244, "highest_NQR_line_MHz": 0.073}}}, "ground_state": {"method": "r²SCAN", "program": "our DFT code", "energy_above_hull_meV_per_atom": 49, "magnetic_order": "ferromagnetic", "kind_of_order_is_decided_in_this_method": false}, "notes_on_the_results": {"notes": ["At Zn, a coarser mesh of k-points changes the gradient by 7%.", "The gradient at Pd1, Pd2, Pd3, Pd4 and Pd5 is what is left of large parts that cancel. In our repeats of gradients over 0.3 × 10²¹ V/m² that passed our other checks, our DFT code's and VASP's sizes differed by over a quarter at 3 of 36 sites of Pd and 12 of 55 of Pt.", "The gradient at Ni1 and Ni2 is less sure than the known error says. In our repeats of gradients over 0.3 × 10²¹ V/m² that passed our other checks, our DFT code's and VASP's sizes differed by over a quarter at 17 of 48 sites of Ni and 12 of 44 of Ir, against 4% of all others.", "At Ni1, Ni2, Pd1, Pd2, Pd3, Pd4 and Pd5, a coarser mesh of k-points may change the gradient by up to a quarter, or by 0.04 × 10²¹ V/m² where it is small.", "The remaining notes are on the crystal's structure and ground state.", "The magnetic order is undecided, since the lowest states are too close to rank with confidence."]}, "run_times": {"this_property": ["Our DFT code, r²SCAN single point with electric field gradients, 2 runs (16 atoms, spin-polarised): 63 s (392 k-points) and 2.0 min (864 k-points) on 16 vCPUs (Intel Xeon)."]}}